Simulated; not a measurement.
{"formula": "Cs2PbF4", "space_group": "I4/mmm", "property": "effective masses", "method": {"name": "r²SCAN without spin–orbit coupling or phonons, as the bare bands' conductivity masses, averaged over each edge's carriers at 300 K", "program": "The DFT code and BoltzTraP2 26.3.1", "known_error": "Without spin–orbit coupling, masses in compounds of Tl, Pb, Bi, Po or At can be far off, and in our tests on two lead chalcogenides were about four times the measured ones or more."}, "notes": ["A carrier's mass is the harmonic mean over directions.", "The distance to the next band is the least at one k-point, among the states within 0.1 eV of the edge.", "Spin–orbit coupling on its heavy atoms can change the masses markedly.", "Values are capped at 50 mₑ. A heavier mass is only rough, and the interpolation's noise can make it far too light.", "Coordinates of k are in the reciprocal axes of the conventional cell.", "The remaining notes are on the crystal's structure and ground state.", "Without spin–orbit coupling, the gap in r²SCAN of a halide of Tl or Pb is typically about 10% too narrow.", "With spin–orbit coupling a gap in r²SCAN is usually too narrow, so it needn't be nearer the real one than the gap without."], "values": {"electron_mass_mₑ": 0.57, "electron_masses_by_direction_mₑ": {"in the ab plane": 0.46, "along c": 1.1}, "electron_density_of_states_mass_mₑ": 0.94, "effective_density_of_conduction_states_at_300_K_per_cm3": 2.3e+19, "conduction_bottom_at": "zone-boundary point k = (0.5, 0.5, 0)", "distance_to_the_next_conduction_band_eV": 0.11, "hole_mass_mₑ": 0.63, "hole_masses_by_direction_mₑ": {"in the ab plane": 0.42, "along c": "over 50"}, "hole_density_of_states_mass_mₑ": 1.7, "effective_density_of_valence_states_at_300_K_per_cm3": 5.7e+19, "valence_top_at": "zone-boundary point k = (0.5, 0.5, 0.5)", "distance_to_the_next_valence_band_eV": 2.61}, "structure": {"cell": {"a": 4.818, "c": 14.928}, "sites": [["Cs", "4e", 0, 0, 0.3535], ["Pb", "2a", 0, 0, 0], ["F", "4c", 0, 0.5, 0], ["F", "4e", 0, 0, 0.1627]], "relaxed_in": "r²SCAN", "starting_structure": "a calculated one, made by putting other elements into a structure from the Materials Project or the Crystallography Open Database and relaxing it with the learned potential PET-OMat"}, "ground_state": {"method": "r²SCAN", "program": "dft", "energy_above_hull_meV_per_atom": 12, "magnetic_order": "none"}, "notes_on_the_results": {"notes": ["The valence band comes within 0.02 eV of its top at the zone-boundary point k = (0.5, 0.5, 0) too.", "Holes, whose edge lies at the zone-boundary point k = (0.5, 0.5, 0.5): 0.42 mₑ in the ab plane and 1600 along c, with a harmonic mean of 0.63. Their band comes within 0.02 eV of that edge at the zone-boundary point k = (0.5, 0.5, 0), where the gap counts as direct. Their density-of-states mass, with all bands and valleys, is 1.73 mₑ. At the edge's own wavevector, the next band lies 2.71 eV lower. Among the states within 0.1 eV of the edge, that vertical distance falls to about 2.61 eV."]}, "run_times": {"this_property": ["r²SCAN single point with band energies, 4 runs (7 atoms, 75 k-points): from 9 s (bands at 119 k-points) to 15 s (bands at 182 k-points) on 4 vCPUs (Intel Xeon), summing to 44 s.", "r²SCAN single point with band energies, 2 runs (7 atoms, 75 k-points, bands at 320 k-points): 8 to 9 s each on 16 vCPUs (Intel Xeon).", "BoltzTraP2, band interpolation and Boltzmann transport (7 atoms, 3 bands, 423 irreducible k-points): 10 s on 4 vCPUs (AMD EPYC).", "Together these used 8.1 vCPU-minutes."]}}